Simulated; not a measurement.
{"step": "CH3C(C)C(C)CH3* → 2 CH3CC*", "covered_by": "Si*, 14 in the cell, or 14.4 a nm²", "face": "CsCl-type RuSi(110)", "about": "Part of a network of reactions for the thermal atomic layer deposition of RuSi on itself. The slab was cut from the crystal at rev-vdW-DF2's lattice (a = 2.931 Å), and is 6.3 Å thick, with its lowest 50% of atoms held and Ru and Si outermost. In rev-vdW-DF2 it had the lowest surface energy of 8 endings of 5 low-index faces that aren't polar, each in its smallest cell, at chemical potentials midway between those of the film's equilibria with its two neighbouring solids. In rev-vdW-DF2's tests of this slab with Cl, CO and an adatom, a finer k-mesh than the energies' moved an energy of adsorption by up to 0.03 eV (1.5%), a wider cell (where the site was the same) by 0.02 eV (1.1%), and more held layers by 0.04 eV (2.2%), where the percentages are of those energies' mean size. The film is taken to be this form of the crystal, though it may grow in another, or be amorphous.", "method": "Plane-wave PAW DFT in our DFT code. rev-vdW-DF2 made the structures and vibrations, from starts that learned potentials proposed, and r²SCAN+rVV10, optB88-vdW and RPBE are single points on those structures. optB88-vdW is close kin to rev-vdW-DF2, so their agreement shows little. RPBE has no dispersion, so it binds large fragments too weakly, to the slab and to each other. A star marks what is adsorbed. Energies are electronic, with no zero-point energy unless they say so. PET-MAD ran with D3 dispersion. The slab is Ru32Si32, with its lowest 32 atoms held, in a cell of 0.97 nm² by 27.5 Å, with a dipole correction. Its k-mesh is 2×2 shifted for structures and 3×3 for energies, which are extrapolated from a Gaussian smearing of 0.2 eV. Each energy had a search for lower electronic states. rev-vdW-DF2's also tested for a magnet, and the other methods have spin only where it found one. In a bond or a structure the slab's atoms are marked (s) and the layer's (l), and z is from the slab's highest atom under the layer alone. Atoms count as bonded within 1.22 times the sum of their covalent radii plus 0.1 Å, and hollows of different stacking aren't told apart. Wavenumbers are with the slab held still, so by the reduced mass the stretch of a bond to one of its atoms is too low, by up to about half where that atom is much the lighter. The layer is held still too, so the stretch of a heavy atom's bond to one of its light atoms can be several times too low. The layer serves as the surface. Its atoms stay near their places in the lowest arrangement found in which all touch the slab, and none of the slab's moves by over about 1.8 Å. Each energy is taken against that layer alone. Whatever the equation names is added to the whole layer. Whether such a layer would form, or last at a process's temperature, isn't tested here. Each reactant and product is at its lowest found, in a cell of its own with the whole layer.", "the_layer_alone_in_rev-vdW-DF2": {"copies_by_their_bonds": {"Si to 1 Ru and 1 Si": 10, "Si to 2 Ru and 1 Si": 4}, "contacts_of_bonding_length_between_copies": {"Si–Si": 22}}, "search": "The learned potential PET-MAD began 18 scans and 40 guesses with the bonds half made, and refined the lowest. DFT tried 2 of its lowest paths, and a lower one may exist. Moves between sites are taken to be faster than the step.", "known_errors": ["Against 15 barriers of small molecules on Ru, Rh, Ir and NiAl, derived from measurements (three are those of functionals that match molecular beams, one of them RPBE), the mean absolute error was 0.41 eV (46% of the mean size) in rev-vdW-DF2, 0.50 (55%) in r²SCAN+rVV10, 0.35 (39%) in optB88-vdW and 0.16 (18%) in RPBE. On average rev-vdW-DF2 put the 7 from the gas 0.56 eV (77%) too low, the 5 splittings on the surface 0.29 eV (31%) too low and the 3 recombinations 0.28 eV (22%) too high. In rev-vdW-DF2, 29 differences between them of over 0.2 eV (0.87 on average) were 58% off, and 86% had the right sign. So rev-vdW-DF2 missed our pass mark (0.2 eV and 25%, with differences under 50% off and 85% right in sign). RPBE met it. Trends between faces are barely tested. No measured case had a halogen, a precursor or a large ligand, or was on Mo or a silicide.", "That check is of clean faces. Among spectators only two values were checked, water's binding among O on Ru and CO's barrier to burning among O on Rh (with 0.44 of a layer, against the measured 0.5), and the mean absolute error was 0.18 eV (20% of the mean size) in rev-vdW-DF2, 0.33 (37%) in r²SCAN+rVV10, 0.18 (21%) in optB88-vdW and 0.27 (30%) in RPBE. These are too few for a pass.", "A lower arrangement may exist. A fragment that is no step's reactant has seldom had such a start.", "Of 161 random states and tops on covered faces, a search twice as long from another seed found one lower by over 0.1 eV for 29 (18%), by 1.12 eV at most, and only a higher one for 25. It found one for 1 of the 2 that had none.", "In 14 random cases with no spin in the narrower cells, VASP's r²SCAN+rVV10 gave the saddles' heights over their two ends within 0.008 eV of this program's on average (1.0% of their mean size), and 0.04 eV at worst."], "outcome": "The top is a saddle that was converged on DFT's forces, with a negative curvature along its mode. DFT relaxations from its two sides gave the structures before and after it. Those could stop at 0.05 eV/Å, so either may be a shelf and no true minimum.", "top_above_the_reactants_eV": {"covered": {"rev-vdW-DF2": 3.4, "r²SCAN+rVV10": 3.67, "optB88-vdW": 3.45, "RPBE": 3.13, "range": "0.54 eV, 16% of their mean size (0.27 eV without RPBE)"}, "clean": {"rev-vdW-DF2": 1.86, "r²SCAN+rVV10": 1.98, "optB88-vdW": 1.82, "RPBE": 1.8}}, "top_above_the_products_eV": {"covered": {"rev-vdW-DF2": 2.15, "r²SCAN+rVV10": 2.3, "optB88-vdW": 2.06, "RPBE": 1.45, "range": "0.85 eV, 43% of their mean size (0.24 eV without RPBE)"}, "clean": {"rev-vdW-DF2": 0.91, "r²SCAN+rVV10": 1.02, "optB88-vdW": 0.85, "RPBE": 1.02}}, "reaction_energy_eV": {"covered": {"rev-vdW-DF2": 1.25, "r²SCAN+rVV10": 1.37, "optB88-vdW": 1.38, "RPBE": 1.69, "range": "0.44 eV, 31% of their mean size (0.13 eV without RPBE)", "signs": "agree"}, "clean": {"rev-vdW-DF2": 0.95, "r²SCAN+rVV10": 0.96, "optB88-vdW": 0.97, "RPBE": 0.78}}, "rise_of_the_top_from_the_clean_face_eV": {"rev-vdW-DF2": 1.29, "r²SCAN+rVV10": 1.39, "optB88-vdW": 1.02, "RPBE": 0.73, "range": "0.66 eV, 60% of their mean size (0.37 eV without RPBE)", "signs": "agree"}, "rates": {"about": "By transition-state theory, at kT/h over the highest in free energy of the top and the two sides, with no tunnelling, diffusion or count of equivalent paths. Where two fragments meet, a constant is per site, and is to be multiplied by both coverages. The adsorbate's atoms vibrate harmonically on a rigid slab, with imaginary modes and those under 50 cm⁻¹ raised to that, which understates the entropy of what is loosely bound. They leave out the layer's own vibrations and the entropy of its arrangements.", "°C": [200, 300, 400], "forward": {"rev-vdW-DF2_zero_point_change_to_the_top_eV": -0.16, "rev-vdW-DF2_prefactor_over_the_top_at_300_°C_per_s": "4.3e+15", "log10_rate_constant_per_s": {"rev-vdW-DF2": [-19.1, -12.8, -8.4], "r²SCAN+rVV10": [-21.9, -15.2, -10.4], "optB88-vdW": [-19.6, -13.2, -8.8], "RPBE": [-16.3, -10.5, -6.4], "range": [5.6, 4.7, 4.0], "range_without_RPBE": [2.8, 2.4, 2.0]}}, "backward": {"rev-vdW-DF2_zero_point_change_to_the_top_eV": -0.12, "rev-vdW-DF2_prefactor_over_the_top_at_300_°C_per_s": "1.9e+16", "log10_rate_constant_per_s": {"rev-vdW-DF2": [-5.6, -1.5, 1.3], "r²SCAN+rVV10": [-7.1, -2.8, 0.2], "optB88-vdW": [-4.6, -0.8, 1.9], "RPBE": [1.9, 4.7, 6.6], "range": [9.0, 7.5, 6.4], "range_without_RPBE": [2.5, 2.0, 1.7]}}}, "in_rev-vdW-DF2": {"apart": {"CH3C(C)C(C)CH3*": "C to 3 Si (×2)", "CH3CC*": "C to 3 Si; C to 2 Si"}, "along_the_path": {"before": {"eV_against_the_top_on_the_structures_mesh": -2.92, "parting_C2–C7_Å": 1.49, "bonded": "C to 2 Si (×2)"}, "top": {"eV_against_the_top_on_the_structures_mesh": 0.0, "parting_C2–C7_Å": 3.16, "bonded": "C to 2 Si (×2)"}, "after": {"eV_against_the_top_on_the_structures_mesh": -0.08, "parting_C2–C7_Å": 3.48, "bonded": "C to 1 Si; C to 2 Si"}}, "at_the_top": {"bonds_to_the_slab_Å": {"C1–Si(l)": [1.87, 2.15], "C8–Si(l)": [1.92, 1.96]}, "own_bonds_Å": {"C1–C2": 1.24, "C2–C3": 1.45, "C7–C8": 1.26, "C7–C9": 1.44}, "bader_charge_e": -1.98, "bader_charges_e": {"C1": -0.83, "C2": -0.3, "C3": 0.09, "C7": -0.3, "C8": -0.97, "C9": 0.08}, "work_function_eV": {"the_layer_alone": 4.31, "with_it": 2.98}, "wavenumbers_cm-1": "41i 49 54 67 91 100 116 174 213 219 266 279 335 360 383 459 931 960 970 993 1000 1005 1339 1348 1396 1400 1406 1409 1873 1992 2880 2902 2936 2953 2968 2974", "structure_Å": "C1 0.00 0.00 3.46; C2 -0.47 0.31 4.57; C3 -1.21 0.48 5.80; H4 -0.55 0.66 6.66; H5 -1.91 1.33 5.72; H6 -1.81 -0.42 6.02; C7 1.84 2.47 4.61; C8 1.67 2.84 3.42; C9 2.33 2.04 5.90; H10 3.37 2.37 6.06; H11 2.31 0.94 5.98; H12 1.73 2.46 6.73; Si(l) 0.92 0.28 1.86; Si(l) -0.66 -1.64 2.25; Si(l) 3.17 3.23 2.22; Si(l) 0.19 2.93 2.19"}}, "doubts": ["Some of these results are doubtful; see the notes after them."], "notes_on_the_results": {"doubts": ["CH3C(C)C(C)CH3* moves an atom of the slab or the layer by 1.36 Å, so it doesn't simply lie on the face as that was cut.", "The top moves distant atoms of the slab or the layer by up to 0.47 Å, so its energy may include a change of the face itself.", "In rev-vdW-DF2 the minimum just after the top is shallow, and lies about 2.07 eV above the products' own states. The way on from there wasn't followed, so the barrier may be too low."]}, "run_times": ["a search for a fragment's layers with the learned potential PET-MAD (84 atoms): 1,604 s on 16 vCPUs (AMD EPYC).", "anneals by molecular dynamics, and relaxations with a learned potential, and not DFT (78 atoms): 102 s on one shared H100.", "relaxations with a learned potential, and not DFT (78 atoms): 2 s on one shared H100.", "rev-vdW-DF2 relaxation of a slab in our DFT code, 5 runs (78 atoms): 53 to 91 s each on 16 vCPUs (AMD EPYC, Intel Xeon).", "rev-vdW-DF2 single point on a slab in our DFT code, with a search for lower electronic states, 4 runs (78 to 90 atoms): 35 to 256 s each on 16 vCPUs (AMD EPYC, Intel Xeon).", "a search for a fragment's poses with the learned potential PET-MAD (90 atoms): 1,312 s on 16 vCPUs (Intel Xeon).", "a search for a step's saddles with the learned potential PET-MAD, 2 runs (90 atoms): 2,102 to 2,981 s each on 16 vCPUs (AMD EPYC, Intel Xeon).", "rev-vdW-DF2 search for a saddle and its ends in our DFT code, with the learned potential PET-MAD choosing the steps (90 atoms): 814 s on 16 vCPUs (Intel Xeon).", "r²SCAN+rVV10 single point on a slab in our DFT code, with a search for lower electronic states, 2 runs (78 to 90 atoms): 134 to 296 s each on 16 vCPUs (Intel Xeon).", "optB88-vdW single point on a slab in our DFT code, with a search for lower electronic states, 2 runs (78 to 90 atoms): 30 to 53 s each on 16 vCPUs (AMD EPYC).", "RPBE single point on a slab in our DFT code, with a search for lower electronic states, 2 runs (78 to 90 atoms): 29 to 39 s each on 16 vCPUs (AMD EPYC).", "rev-vdW-DF2 force constants of an adsorbate by finite differences in our DFT code, 2 runs (90 atoms): 465 to 1,576 s each on 16 vCPUs (AMD EPYC, Intel Xeon)."]}